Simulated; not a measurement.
{"formula": "BaSnO3", "space_group": "Pm-3m", "property": "doping limits", "method": {"name": "r²SCAN supercells of the charged native defects, at one k-point, corrected for their size, and set against HSE06's band edges, with the energies of some that come near setting a limit from a larger supercell of 130 atoms", "program": "VASP 6.6.1, with our DFT code for the band edges and the permittivity, and pydefect 0.10.1 for the correction", "known_error": "Where two crystals' limits differed by 0.75 eV or more, the one with the lower value had reached the higher measured carrier density in 26 of 26 p-type pairs, mostly against three oxides, and 36 of 47 n-type ones, and in wide gaps the limits can be too hopeful by 0.7 eV or more."}, "notes": ["The limits are from vacancies of Ba, Sn and O; interstitial Ba, Sn and O; the antisites O on Ba, O on Sn, Ba on O, Sn on O, Sn on Ba and Ba on Sn. Net charges are in brackets, with any spin. With its electrons paired, each is taken at its usual charges, or, if it has none, at growing charges of both signs, up to one that is too great for it, and beyond 4 only as far as its ions' full charges lead. Unpaired electrons are tried where one of those states has a level for them. A listed state needn't be the defect's stable one anywhere in the gap, and at a high charge may include carriers that the host traps beside it. The supercell has 60 atoms, and its images lie 10.1 Å apart. There, at one mean-value k-point, away from Γ, VASP relaxed 61 defect structures with PBEsol, and then, with r²SCAN, each defect's best at each charge that it held. A relaxation stops, often at its first step in the second functional, once it is predicted to gain under 4 meV more in the first or 8 meV in the second, and that gain is counted. One that runs out of steps may have up to 50 meV left. The size correction (after Kumagai and Oba) uses a static permittivity of 18.3.", "A limit is the Fermi level at which the first of these native defects costs nothing, and says nothing of whether a dopant dissolves or is shallow.", "The remaining notes are on the crystal's structure and ground state.", "The gap of an oxide of Zn, Cd, In or tetravalent Sn in r²SCAN is often half the real one."], "caution": "Some of these results are doubtful; see the notes after them.", "values": {"host_band_gap_eV": 2.51, "p_type_limit_above_valence_band_eV": 0.8, "n_type_limit_below_conduction_band_eV": -1.7, "growth_for_these_limits": "the best for each doping"}, "structure": {"cell": {"a": 4.131}, "sites": [["Ba", "1a", 0, 0, 0], ["Sn", "1b", 0.5, 0.5, 0.5], ["O", "3c", 0, 0.5, 0.5]], "relaxed_in": "r²SCAN", "starting_structure": "a measured one from the Crystallography Open Database"}, "ground_state": {"method": "r²SCAN", "program": "our DFT code", "energy_above_hull_meV_per_atom": 0, "magnetic_order": "none"}, "notes_on_the_results": {"notes": ["Aligned by the mean electrostatic potential, HSE06's valence-band top lies 0.83 eV below r²SCAN's, and its conduction-band bottom 0.12 eV above r²SCAN's, whose gap is 1.56 eV with the supercell's settings. These values leave out spin–orbit coupling, which hardly changes the ground state's gap. The chemical potentials are bounded by the crystal's competing phases, calculated in our DFT code with r²SCAN at 0 K, and by O₂ at 1000 K and 1 bar, with free energies from CODATA and the NIST-JANAF tables. Any lower form of its own formula is ignored.", "With r²SCAN, VASP also relaxed the defects that come within 0.2 eV of setting a limit in a larger supercell, of 130 atoms whose images lie 13.1 Å apart, and corrected them likewise. That changed their energies by −0.09 eV for the O vacancy (2+), −0.37 eV for the Sn vacancy (4−) and −0.01 eV for the Ba vacancy (2−). The results include those changes, while the structures and the other defects' energies are the first cell's. The first cell alone gave a p-type limit of 0.75 eV and an n-type limit of −1.79 eV. In our tests, doubling the cell once more moved such defects' pinning levels by 0.03 eV on average, either way, and by 0.16 at most.", "p-type limit: 0.80 eV, counted from the valence-band top into the gap. With the Fermi level there, the O vacancy (2+) costs nothing. This is in the growth that favours p-type doping most, with chemical potentials, counted from the elements at 0 K, of −4.89 eV for Ba, −4.12 eV for Sn and −1.10 eV for O, in equilibrium with O₂ gas at 1000 K and 1 bar and solid Ba₄Sn₃O₁₀ (structure by analogy).", "In that growth, with the Fermi level at the valence-band top, the formation energies, in the order in which the donors would pin it, are −1.60 eV for the O vacancy (2+), 1.40 eV for Sn on Ba (2+), 3.35 eV for interstitial Sn (4+), 0.85 eV for the O vacancy (+, spin 1/2), 3.83 eV for Ba on O (4+), 4.54 eV for Sn on O (4+), 4.90 eV for interstitial Sn (3+, spin 1/2), 6.38 eV for Ba on O (3+, spin 1/2), 6.91 eV for Sn on O (3+, spin 1/2), 2.94 eV for Sn on Ba (+, spin 1/2), 6.73 eV for interstitial Ba (2+), 6.84 eV for interstitial Sn (2+), 8.85 eV for Sn on O (2+), 8.98 eV for Ba on O (2+) and 7.77 eV for O on Sn (+, spin 1/2). For Sn on O (6+) there is only a rough estimate from PBEsol, by which it would pin the Fermi level later. Around the O vacancy (2+), its 2 nearest Sn (at first 2.07 Å away) move about 0.15 Å outwards.", "n-type limit: −1.70 eV, counted from the conduction-band bottom into the gap, and so inside the band. Only with the Fermi level there would the Sn vacancy (4−) cost nothing. This is in the growth that favours n-type doping most, with chemical potentials, counted from the elements at 0 K, of −2.84 eV for Ba, 0.00 eV for Sn and −3.16 eV for O, in equilibrium with elemental Sn and solid Ba₄Sn₃O₁₀ (structure by analogy).", "In that growth, with the Fermi level at the conduction-band bottom, the formation energies, in the order in which the acceptors would pin it, are 6.80 eV for the Sn vacancy (4−), 3.83 eV for the Ba vacancy (2−), 7.92 eV for the Sn vacancy (3−, spin 1/2), 6.27 eV for Ba on Sn (2−), 12.69 eV for O on Sn (4−), 6.54 eV for interstitial O (2−), 13.08 eV for O on Ba (4−), 10.47 eV for O on Ba (3−, spin 1/2), 11.89 eV for O on Sn (3−, spin 1/2), 8.79 eV for O on Ba (2−), 6.14 eV for interstitial O (−, spin 1/2), 12.40 eV for O on Sn (2−), 7.31 eV for Ba on Sn (−, spin 1/2), 9.74 eV for O on Ba (−, spin 1/2), 10.41 eV for Sn on O (−, spin 1/2) and 12.76 eV for O on Sn (−, spin 1/2). Where a defect costs more at a greater charge, by these energies it never takes that charge with the Fermi level in the gap. Around the Sn vacancy (4−), its 6 nearest O (at first 2.07 Å away) move about 0.15 Å outwards.", "HSE06 often falls short in a gap this wide. DD-RSH-CAM, a hybrid whose exact exchange follows the crystal's screening in r²SCAN, puts the band edges 3.7 eV apart, by our DFT code and without spin–orbit coupling. In oxides that is often 0.5 eV or more too wide. With its edges in place of HSE06's, the same defects would give a p-type limit of 1.65 eV and an n-type limit of −1.36 eV. In our tests on four oxides and nitrides, published n-type limits lay within about 0.2 eV of DD-RSH-CAM's, and three p-type ones between the two hybrids'.", "O on Ba (2+), O on Ba (+) and O on Sn (2+) are left out, since each doesn't hold that charge here, and takes electrons from the valence band or from distant atoms. O on Sn (6−), O on Sn (5−), Ba on O (2−), Ba on O (−) and Sn on O (2−) are left out, since each doesn't hold that charge here, and gives electrons to the conduction band or to distant atoms. Whether a defect holds a charge was tested only in PBEsol or r²SCAN, so a state that is left out might be held with the Fermi level between r²SCAN's band edge and HSE06's. Both limits lie beyond r²SCAN's own band edges, so such a state could pin the Fermi level sooner. A hole or an electron in a wide orbital that is made of a band's own states is taken to move with that band's edge from r²SCAN to HSE06. The formation energies above include that change, which is 0.83 eV for O on Sn (+, spin 1/2). Far inside a band, a charge state that wasn't calculated can form first. So may one that the defect doesn't hold at the band's edge. Such a limit can therefore be too hopeful, by up to about 1 eV."]}, "run_times": {"this_property": ["Our DFT code, r²SCAN single point (5 atoms, 128 k-points): 4 s on 4 vCPUs (AMD EPYC).", "Our DFT code, HSE06 single point (5 atoms, 128 k-points): 8 s on 16 vCPUs (AMD EPYC).", "Our DFT code, r²SCAN single point with band energies (5 atoms, 256 k-points, bands at 4 k-points): 4 s on 4 vCPUs (AMD EPYC).", "Our DFT code, r²SCAN DFPT Γ-point phonons, permittivity and Born charges with their ground state (5 atoms, 256 k-points, further k-points of its own for the field's response): 19 s on 4 vCPUs (AMD EPYC).", "pydefect, finite-size charge corrections, 96 runs: 2 to 4 s each on 4 vCPUs, summing to 4.5 min.", "Our DFT code, r²SCAN DFPT permittivity and Born charges with their ground state (5 atoms, 256 k-points, further k-points of its own for the field's response): 13 s on 4 vCPUs (AMD EPYC).", "Our DFT code, RPA@r²SCAN dielectric matrix at one q-point with its ground state (5 atoms, 2×2×2 k-mesh, 633 empty bands, 150 eV screening cutoff): 6 s on 4 vCPUs (AMD EPYC).", "Our DFT code, DD-RSH-CAM single point (5 atoms, 128 k-points): 9 s on 16 vCPUs (AMD EPYC).", "Its runs, timed or not, include those on the perfect crystal, and any on an element, but not those behind its hull of competing phases."]}}